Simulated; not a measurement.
{"formula": "RbCr3S3", "space_group": "P6_3/m", "property": "magnetic ordering temperature, exchange couplings and magnons", "method": {"name": "r²SCAN linear response, with a classical Monte Carlo", "program": "The DFT code and UppASD 6.0.2"}, "notes": ["The spins are turned slightly, with all the electrons free to relax, and the energy is mapped on E = −Σ J e·e over pairs of unit vectors, so a positive J favours parallel spins.", "The magnons are from linear spin-wave theory without anisotropy.", "The Curie–Weiss temperature is much rougher than an ordering temperature, and can have the wrong sign where couplings compete.", "A coupling's neighbours are the number of such pairs that an atom of its first site has, on average.", "With the same couplings, quantum spins S would have mean-field and Curie–Weiss temperatures (S + 1)/S times as large as these classical ones.", "The remaining notes are on the crystal's structure and ground state.", "r²SCAN can choose the wrong magnetic order, or give one to a crystal that really has none."], "caution": "Some of these results are doubtful; see the notes after them.", "structure": {"cell": {"a": 9.009, "c": 4.381}, "sites": [["Rb", "2c", "1/3", "2/3", 0.25], ["Cr", "6h", 0.0319, 0.2048, 0.25], ["S", "6h", 0.3292, 0.2765, 0.25]], "relaxed_in": "r²SCAN", "starting_structure": "a guess, made by putting other elements into another crystal's structure, and relaxing or resizing it with learned potentials"}, "values": {"neel_temperature_K": null, "mean_field_temperature_K": 780, "curie_weiss_temperature_K": -1340, "model_keeps_the_order": true, "magnon_bandwidth_meV": 196, "fastest_magnon_speed_km_per_s": 64, "slowest_magnon_speed_km_per_s": 6.8, "mean_spins_with_what_they_induce_μB": {"Cr": 3.43}, "chief_couplings": [{"pair": "Cr–Cr", "distance_Å": 2.78, "neighbours": 4, "spins": "opposed", "J_meV": -68.5}, {"pair": "Cr–Cr", "distance_Å": 2.98, "neighbours": 2, "spins": "parallel", "J_meV": -51.8}, {"pair": "Cr–Cr", "distance_Å": 4.08, "neighbours": 2, "spins": "opposed", "J_meV": -0.26}, {"pair": "Cr–Cr", "distance_Å": 4.38, "neighbours": 2, "spins": "parallel", "J_meV": 8.6}, {"pair": "Cr–Cr", "distance_Å": 5.3, "neighbours": 4, "spins": "parallel", "J_meV": 3.4}, {"pair": "Cr–Cr", "distance_Å": 6.04, "neighbours": 2, "spins": "opposed", "J_meV": -0.9}]}, "ground_state": {"method": "r²SCAN", "program": "dft", "energy_above_hull_meV_per_atom": 0, "magnetic_order": "antiferromagnetic"}, "notes_on_the_results": {"notes": ["In this calculation it is an insulator.", "All of one atom's couplings add up to: Cr +202 meV. In such a sum each counts as positive where it favours this order. The model fades them out between 7 and 14 Å, and each sum is of the faded ones, though the chief couplings are given whole. In the model, parallel spins lie 274 meV per spin above this order, with the structure held.", "In the model this order is stable against every small turn, so no spiral, canting or other order lies lower.", "In a classical Monte Carlo (UppASD) it orders at 213 K, against 780 K in mean field. Its couplings of over a twentieth of the strongest join the spins only into chains. The Monte Carlo's figure then rests on what little holds the order together, and on the shape of the sample that was simulated, so it isn't given as a value. Whether and where the real crystal orders would also depend on quantum fluctuations and on the anisotropy, which is left out.", "The response is on a k-mesh of 112 points, with a smearing of 0.05 eV.", "For Cr, Mn, Fe and Ni, r²SCAN's couplings are usually too strong (judging by Alaei et al., arXiv:2504.15764). Classical spins order too low, which partly hides that in the temperature.", "The remaining notes are on the crystal's structure and ground state.", "Without a U, the gap in r²SCAN of a compound with moments on an open d shell can be several times too narrow."]}, "run_times": {"this_property": ["r²SCAN single point (14 atoms, 54 k-points, spin-polarised, light settings): 17 s on 4 vCPUs (Intel Xeon).", "r²SCAN single point with exchange couplings (14 atoms, 112 k-points, spin-polarised): 5.2 min on 16 vCPUs (Intel Xeon).", "UppASD, classical Heisenberg Monte Carlo temperature scan with the model's ground state and spin waves (6 spins and 660 couplings per cell, supercells of some thousands of spins): 2.3 min on 2 vCPUs (AMD EPYC).", "Together these used 88 vCPU-minutes."]}}